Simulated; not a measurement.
{"formula": "ScTiRu2", "space_group": "P4/mmm", "property": "relaxed structure and formation energy", "method": {"name": "r²SCAN", "program": "dft", "known_error": "On alloys and other crystals with few anions or none in our tests, it missed measured formation enthalpies by 0.05 eV per atom and volumes by 1.5% on average. Its competing phases and elements may have used any of our builds. Put on one zero, their energies agreed within 0.13 meV per atom in nine of ten, but about one magnetic run in fifty ended in another state."}, "notes": ["A learned potential took the relaxation's first steps, and DFT finished it. No distortion of lower symmetry was looked for, except any that an order of spins or orbitals brings, so the crystal may be unstable against one.", "The hull is built from a list of measured and predicted phases of these elements, in the same method. Most of those were relaxed by a learned potential and then loosely by DFT, which in a few left the potential's cell as it was.", "In our tests the cohesive energies of 22 transition metals missed by 0.4 eV per atom on average, and a compound carries its elements' errors in proportion.", "The states at the Fermi level are averaged over about 0.1 eV.", "The formation energy is relative to hcp Sc (ferromagnetic in r²SCAN, unlike the real metal; the moments lower that metal by about 40 meV per Sc atom), ω-Ti (lower in r²SCAN than its usual form) and hcp Ru."], "structure": {"cell": {"a": 3.116, "c": 6.31}, "sites": [["Sc", "1a", 0, 0, 0], ["Ti", "1b", 0, 0, 0.5], ["Ru", "2h", 0.5, 0.5, 0.2655]], "relaxed_in": "r²SCAN", "before_relaxation": {"source": "a calculated one from the Open Quantum Materials Database", "space_group": "P4/mmm", "cell": {"a": 3.123, "c": 6.325}, "sites": [["Sc", "1a", 0, 0, 0], ["Ti", "1b", 0, 0, 0.5], ["Ru", "2h", 0.5, 0.5, 0.2655]]}}, "values": {"formation_energy_eV_per_atom": -0.725, "energy_above_hull_meV_per_atom": 0, "cohesive_energy_eV_per_atom": 6.05, "band_gap_eV": 0.0, "states_at_fermi_level_per_eV_per_atom": 0.43, "unenhanced_sommerfeld_coefficient_mJ_per_K2_per_mol_of_atoms": 1.02, "density_g_per_cm3": 8.0, "volume_Å3_per_atom": 15.31, "magnetic_order": "none", "dimensions_of_bonding": 3, "is_polar": false, "nearest_neighbours_Å": {"Ti–Ru": 2.65, "Sc–Ru": 2.77}, "neighbours": {"Sc": "8 Ru at 2.77 Å, 4 Sc at 3.12 Å and 2 Ti at 3.15 Å", "Ti": "8 Ru at 2.65 Å, 4 Ti at 3.12 Å and 2 Sc at 3.15 Å", "Ru": "4 Ti at 2.65 Å, 4 Sc at 2.77 Å and 5 Ru (1 at 2.96 and 4 at 3.12 Å)"}, "lowest_mixture_of_other_formulas": [{"formula": "ScTi2Ru3", "space_group": "P4/mmm", "share_of_atoms": 0.75, "formation_energy_eV_per_atom": -0.773, "structure_is_from": "OQMD"}, {"formula": "ScRu", "space_group": "Pm-3m", "share_of_atoms": 0.25, "formation_energy_eV_per_atom": -0.559, "structure_is_from": "the Materials Project"}], "energy_above_that_mixture_meV_per_atom": -5}, "notes_on_the_results": {"notes": ["Another structure of this formula, one from the Materials Project in space group Fm-3m, lies 23 meV per atom above the crystal.", "The relaxed crystal is itself among the listed phases, one from OQMD.", "No lower state came from starting with parallel or opposed spins."]}, "run_times": {"relaxation_and_ground_state": ["The learned potential PET-MAD, first guess at the structure, which DFT may not use (4 atoms): 13 s on 4 vCPUs (Intel Xeon).", "r²SCAN single point, 9 runs: from 5 s (4 atoms, 150 k-points, spin-polarised) to 16 s (8 atoms, 256 k-points, spin-polarised, light settings) on 4 vCPUs (AMD EPYC), summing to 88 s.", "r²SCAN relaxation (4 atoms, 576 k-points, 6 steps): 7 s on 4 vCPUs (AMD EPYC).", "r²SCAN relaxation (4 atoms, 3,388 k-points, 4 steps): 9 s on 16 vCPUs (AMD EPYC).", "r²SCAN single point with band energies (4 atoms, 810 k-points, bands at 306 k-points): 9 s on 4 vCPUs (AMD EPYC).", "Together these used 10 vCPU-minutes."]}}